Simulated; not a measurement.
{"formula": "Cu2As2O7", "space_group": "C2/m", "property": "Bader charges", "method": {"name": "r²SCAN, with Bader's analysis of the density", "program": "our DFT code", "known_error": "In our tests on over 100 crystals, our DFT code's and VASP's mean charges of an element differed by 0.01 e in the median, and by about 0.3 e at most, in perchlorates, where our DFT code's match a calculation with all the electrons."}, "notes": ["Sites are numbered by element in the order of the structure's list, and are given only where an element's atoms differ by 0.05 e or more.", "A Bader charge is not an oxidation state: in a salt it's usually smaller, and in an alloy it also counts how the atoms share the space.", "Our own script averages the atoms' charges, and gives any maximum of the density on a bond between two like atoms of a non-metal or metalloid to those atoms.", "The remaining notes are on the crystal's structure and ground state.", "A real form can lie above another if it is made at high pressure or temperature. DFT can also misrank two forms, as r²SCAN puts rutile above anatase, and hcp Co above bcc.", "r²SCAN can choose the wrong magnetic order, or give one to a crystal that really has none."], "caution": "The crystal's structure or ground state is in some doubt; see the notes after the results.", "values": {"mean_charges_e": {"Cu": 1.3, "As": 2.89, "O": -1.2}, "charges_of_unlike_sites_e": {"O1": -1.3, "O2": -1.18, "O3": -1.18}, "mean_basin_volumes_Å3": {"Cu": 10.5, "As": 7.4, "O": 14.3}}, "structure": {"cell": {"a": 7.231, "b": 8.247, "c": 4.89, "beta": 111.35}, "sites": [["Cu", "4g", 0, 0.3136, 0], ["As", "4i", 0.2061, 0, 0.4049], ["O", "2c", 0, 0, 0.5], ["O", "4i", 0.3982, 0, 0.7334], ["O", "8j", 0.2072, 0.1676, 0.2158]], "relaxed_in": "r²SCAN", "starting_structure": "a measured one from the Crystallography Open Database"}, "ground_state": {"method": "r²SCAN", "program": "our DFT code", "energy_above_hull_meV_per_atom": 12, "magnetic_order": "antiferromagnetic"}, "notes_on_the_results": {"notes": ["The remaining notes are on the crystal's structure and ground state.", "Another structure of this formula, a measured one (COD 4505377) in space group C2/c, lies 10 meV per atom below the crystal.", "Without a U, the gap in r²SCAN of a compound with moments on an open d shell can be several times too narrow."]}, "run_times": {"this_property": ["Our DFT code, r²SCAN single point with Bader charges (22 atoms, 144 k-points, spin-polarised): 28 s on 16 vCPUs (AMD EPYC)."]}}